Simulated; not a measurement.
{"material": "amorphous Ti₀.₈Mg₀.₂O₁.₈ on GaN", "family": "amorphous insulators on GaN and silicon carbide", "design": {"channel": "GaN", "host": "Ti", "guest": "Mg", "share": 0.2, "nitrogen": 0}, "what": "one cell of amorphous Ti₀.₈Mg₀.₂O₁.₈", "formula": "Mg8Ti32O72", "method": "Quenched from the melt with the learned potential PET-MAD, which also gave the vibrations, and relaxed with its cell in r²SCAN (our DFT code). The gap with vibrations is from one snapshot, so its difference from the gap at rest is noisy. A gap is at Γ. It passes over one filled level for every 20 anions, and up to as many empty ones that are spread over fewer than ten atoms. The number of empty levels that are passed over is 0 in r²SCAN, 0 in HSE06, and in dielectric-dependent PBE0 0 at rest and 2 in the snapshot. So those four gaps may not all end on the same level. With no empty level passed over in each, and the same filled ones, the gaps would be 3.61, 4.82, 5.63 and 5.35 eV. Our DFT code is version 0.2.0, and VASP is version 6.6.1, in our patched build r10. PET-MAD gives forces in two ways, as the gradient of its energy and by a quicker direct prediction, which needn't agree with it. This cell was quenched with the gradient, and the glasses in the method's own check against measurements with the direct forces. The optical permittivity is from r²SCAN in VASP.", "check_against_measurements": {"summary": "Barriers for holes were compared with 18 photoemission values from three groups, mostly of simple oxides on GaN. A change of insulator within one group's values was 0.63 eV off, against 1.03 eV for predicting no change, but among the metal oxides alone it was hardly better than predicting no change. Barriers for electrons failed the same check (1.6 eV off, no better than no change), and oxynitrides, the interface's own dipole and the other properties are unchecked.", "properties": {"barrier for holes": {"bar": "missed, with an error in a change of 0.63 eV, where 0.5 was allowed and predicting no change gives 1.03", "least_change_taken_as_resolved": "0.65 eV"}}, "failed": {"barrier for electrons": "an error in a change of 1.63 eV, against a bar of 0.50 and 1.60 for predicting no change"}}, "known_limit": "Against 12 measured cases on GaN and SiC, ten of this method's conduction edges were within about 0.8 eV, as often high as low. MgO's was about 3 eV too low, and that of an oxide of Al and Ti 1.5 eV too high. So a change in the barrier for electrons between insulators was no better than predicting none.", "caveats": ["By our own rule, a cell is partly crystallised if its cations' strongest Bragg peak is over half a perfect crystal's. Glassy ones have 0.15 to 0.4 of it, and some lie between.", "The hybrid's gaps of these glasses can miss those of real films by about 2 eV either way. Silica's is 9.9 eV against a measured 8.9 (Afanas'ev and Stesmans, 2000), and MgO's barriers on GaN are 2.3 eV for holes and 0.1 for electrons, against a measured 1.2 and 2.8 (Supardan and colleagues, 2019)."], "quench_ps": 13.8, "partly_crystallised": false, "density_g_cm3": 3.009, "optical_permittivity_zz": 3.945, "gap_ev": {"r2scan": 3.606, "hse06": 4.821, "dielectric_dependent_pbe0": 5.625, "dielectric_dependent_pbe0_with_vibrations": 5.492}, "cations": {"Mg": {"anions_around": 4.5, "median_bond_angstrom": 2.033}, "Ti": {"anions_around": 5.062, "median_bond_angstrom": 1.897}}, "largest_force_left_ev_angstrom": 0.05, "structure_from_learned_potential": {"lattice_angstrom": [[11.676, 0.0, 0.0], [0.0, 11.676, 0.0], [0.0, 0.0, 11.676]], "sites_fractional": [["O", 0.0693, 0.4256, 0.8254], ["O", 0.2284, 0.9123, 0.4407], ["O", 0.9935, 0.9518, 0.8037], ["Ti", 0.3183, 0.1642, 0.9002], ["Ti", 0.268, 0.6604, 0.9329], ["O", 0.1428, 0.4665, 0.4361], ["O", 0.2691, 0.6086, 0.7876], ["Ti", 0.5515, 0.793, 0.2435], ["Ti", 0.1701, 0.0378, 0.5671], ["O", 0.7484, 0.0535, 0.3616], ["Mg", 0.2966, 0.4886, 0.3567], ["O", 0.8568, 0.5469, 0.2743], ["O", 0.1529, 0.7817, 0.9318], ["Ti", 0.0436, 0.0657, 0.9038], ["Ti", 0.6067, 0.0105, 0.4502], ["Ti", 0.5477, 0.0553, 0.8505], ["Ti", 0.9947, 0.3293, 0.9196], ["O", 0.3313, 0.434, 0.6483], ["Ti", 0.548, 0.4435, 0.5046], ["O", 0.8316, 0.7788, 0.1852], ["O", 0.8423, 0.8126, 0.9392], ["O", 0.6287, 0.4233, 0.6454], ["Ti", 0.645, 0.5193, 0.7725], ["Ti", 0.3793, 0.9381, 0.6483], ["O", 0.8885, 0.3692, 0.4018], ["O", 0.845, 0.3536, 0.9203], ["O", 0.503, 0.5976, 0.7446], ["Mg", 0.3704, 0.2518, 0.6274], ["O", 0.5755, 0.8973, 0.8768], ["O", 0.3144, 0.2674, 0.79], ["O", 0.4355, 0.6609, 0.2403], ["O", 0.4513, 0.4115, 0.3533], ["O", 0.1543, 0.2581, 0.2015], ["O", 0.5896, 0.2098, 0.7937], ["O", 0.5096, 0.2824, 0.5193], ["Ti", 0.774, 0.9149, 0.2484], ["Ti", 0.0742, 0.8894, 0.367], ["O", 0.4638, 0.93, 0.508], ["O", 0.6371, 0.4413, 0.905], ["O", 0.2752, 0.2573, 0.0197], ["O", 0.6622, 0.4704, 0.4027], ["Ti", 0.1337, 0.6382, 0.4803], ["O", 0.8041, 0.5461, 0.7668], ["O", 0.6473, 0.6665, 0.261], ["O", 0.716, 0.0683, 0.8982], ["O", 0.0004, 0.1786, 0.0306], ["Ti", 0.7272, 0.4051, 0.0339], ["Ti", 0.3563, 0.9879, 0.3923], ["O", 0.0364, 0.9394, 0.0165], ["O", 0.2431, 0.6615, 0.5772], ["Ti", 0.9452, 0.2137, 0.6595], ["O", 0.6421, 0.8736, 0.3497], ["O", 0.4158, 0.7107, 0.9364], ["O", 0.6517, 0.2709, 0.2891], ["O", 0.8103, 0.5783, 0.0235], ["Mg", 0.7136, 0.9195, 0.9946], ["Ti", 0.2796, 0.1572, 0.1754], ["O", 0.4557, 0.1045, 0.9597], ["Mg", 0.7425, 0.1782, 0.1763], ["O", 0.2696, 0.0903, 0.3112], ["O", 0.6693, 0.4735, 0.1636], ["Ti", 0.5054, 0.2559, 0.3322], ["O", 0.3115, 0.1025, 0.5443], ["O", 0.0454, 0.765, 0.4458], ["O", 0.9397, 0.1659, 0.2732], ["O", 0.9862, 0.3605, 0.6256], ["O", 0.8438, 0.3317, 0.1658], ["O", 0.4272, 0.0512, 0.7455], ["O", 0.6639, 0.6815, 0.8504], ["O", 0.2589, 0.0176, 0.089], ["Ti", 0.7782, 0.4107, 0.301], ["Ti", 0.8163, 0.6595, 0.8894], ["Ti", 0.0007, 0.4337, 0.4904], ["Ti", 0.9997, 0.2591, 0.1609], ["O", 0.9858, 0.1952, 0.825], ["O", 0.4987, 0.0954, 0.3717], ["Mg", 0.5468, 0.5312, 0.2697], ["Ti", 0.2117, 0.3978, 0.0848], ["O", 0.2275, 0.6503, 0.347], ["Mg", 0.2421, 0.4305, 0.8047], ["O", 0.683, 0.2565, 0.0293], ["Ti", 0.7781, 0.6353, 0.1787], ["O", 0.7957, 0.2357, 0.7226], ["O", 0.3996, 0.8731, 0.2818], ["O", 0.2694, 0.4644, 0.1983], ["Mg", 0.6481, 0.2355, 0.6299], ["Ti", 0.1781, 0.8864, 0.0757], ["O", 0.2498, 0.5035, 0.972], ["Ti", 0.3045, 0.7423, 0.2475], ["O", 0.4593, 0.5704, 0.5157], ["O", 0.921, 0.9299, 0.3198], ["O", 0.1465, 0.8572, 0.2282], ["O", 0.9972, 0.5728, 0.5599], ["O", 0.2255, 0.9305, 0.6666], ["O", 0.9684, 0.6802, 0.8252], ["O", 0.7663, 0.0153, 0.1341], ["Ti", 0.5174, 0.7524, 0.8313], ["O", 0.6449, 0.0734, 0.5766], ["O", 0.0885, 0.1427, 0.6415], ["O", 0.0496, 0.0251, 0.4532], ["Ti", 0.9978, 0.8254, 0.89], ["Ti", 0.9033, 0.0808, 0.3951], ["Mg", 0.9709, 0.5326, 0.728], ["O", 0.4332, 0.8074, 0.7101], ["O", 0.1907, 0.073, 0.8767], ["O", 0.0479, 0.3926, 0.0632], ["Ti", 0.3668, 0.5821, 0.6502], ["O", 0.2692, 0.7445, 0.0965], ["O", 0.8833, 0.1562, 0.5302], ["O", 0.4167, 0.2269, 0.2066], ["O", 0.6143, 0.8479, 0.1218], ["Ti", 0.7265, 0.2185, 0.8672]]}, "structure_after_r2scan": {"lattice_angstrom": [[11.464, -0.034, 0.236], [-0.034, 11.559, -0.39], [0.236, -0.39, 12.004]], "sites_fractional": [["O", 0.0695, 0.401, 0.8367], ["O", 0.2252, 0.9175, 0.4391], ["O", 0.0034, 0.9334, 0.8095], ["Ti", 0.3264, 0.1671, 0.8886], ["Ti", 0.2689, 0.6541, 0.9414], ["O", 0.1356, 0.4731, 0.4299], ["O", 0.2587, 0.6045, 0.7951], ["Ti", 0.55, 0.796, 0.2326], ["Ti", 0.1696, 0.0367, 0.575], ["O", 0.7598, 0.0692, 0.3643], ["Mg", 0.2892, 0.4913, 0.3491], ["O", 0.8588, 0.5443, 0.2582], ["O", 0.1503, 0.7706, 0.9436], ["Ti", 0.0398, 0.058, 0.9088], ["Ti", 0.6084, 0.0238, 0.4419], ["Ti", 0.558, 0.0494, 0.8422], ["Ti", 0.9925, 0.3214, 0.9383], ["O", 0.3082, 0.4342, 0.6449], ["Ti", 0.5446, 0.4477, 0.501], ["O", 0.8373, 0.7845, 0.183], ["O", 0.8373, 0.8072, 0.9384], ["O", 0.6255, 0.4166, 0.6356], ["Ti", 0.6375, 0.5126, 0.768], ["Ti", 0.3925, 0.9224, 0.6406], ["O", 0.8754, 0.386, 0.4132], ["O", 0.8455, 0.366, 0.9378], ["O", 0.4934, 0.5847, 0.7454], ["Mg", 0.3557, 0.2649, 0.6131], ["O", 0.5795, 0.8905, 0.867], ["O", 0.3286, 0.2672, 0.7821], ["O", 0.4373, 0.6625, 0.2333], ["O", 0.4457, 0.4195, 0.3459], ["O", 0.1728, 0.2648, 0.1959], ["O", 0.6125, 0.197, 0.7979], ["O", 0.4891, 0.2935, 0.5014], ["Ti", 0.7864, 0.9291, 0.2467], ["Ti", 0.0722, 0.8876, 0.3762], ["O", 0.4662, 0.9373, 0.4998], ["O", 0.6125, 0.4454, 0.9003], ["O", 0.2905, 0.2572, 0.0147], ["O", 0.6571, 0.4839, 0.3971], ["Ti", 0.1259, 0.6427, 0.4854], ["O", 0.8039, 0.5271, 0.77], ["O", 0.6499, 0.672, 0.2616], ["O", 0.7276, 0.0558, 0.8982], ["O", 0.005, 0.1722, 0.0405], ["Ti", 0.7036, 0.4192, 0.0173], ["Ti", 0.3519, 0.0022, 0.3899], ["O", 0.033, 0.9373, 0.0181], ["O", 0.2299, 0.6646, 0.5868], ["Ti", 0.9515, 0.223, 0.6709], ["O", 0.6471, 0.8892, 0.3296], ["O", 0.4148, 0.7157, 0.9317], ["O", 0.6482, 0.2759, 0.2883], ["O", 0.7891, 0.5822, 0.0188], ["Mg", 0.7064, 0.9149, 0.9938], ["Ti", 0.2877, 0.1533, 0.1662], ["O", 0.4569, 0.0998, 0.9486], ["Mg", 0.7254, 0.186, 0.1584], ["O", 0.2723, 0.0893, 0.2997], ["O", 0.6653, 0.466, 0.1606], ["Ti", 0.499, 0.2623, 0.3291], ["O", 0.2983, 0.1174, 0.5309], ["O", 0.0334, 0.7637, 0.4475], ["O", 0.9895, 0.1779, 0.3034], ["O", 0.0072, 0.3653, 0.6295], ["O", 0.8524, 0.3062, 0.1889], ["O", 0.4436, 0.0388, 0.735], ["O", 0.6633, 0.6766, 0.8318], ["O", 0.2566, 0.0069, 0.0848], ["Ti", 0.7794, 0.4141, 0.3014], ["Ti", 0.8123, 0.6511, 0.885], ["Ti", 0.9972, 0.4337, 0.4975], ["Ti", 0.0077, 0.2554, 0.1726], ["O", 0.9495, 0.1779, 0.8464], ["O", 0.498, 0.0998, 0.3669], ["Mg", 0.5461, 0.5353, 0.2702], ["Ti", 0.2192, 0.3974, 0.085], ["O", 0.2321, 0.6581, 0.3581], ["Mg", 0.2442, 0.4245, 0.8079], ["O", 0.6833, 0.259, 0.0188], ["Ti", 0.78, 0.6394, 0.176], ["O", 0.8047, 0.2631, 0.7316], ["O", 0.3976, 0.8752, 0.2798], ["O", 0.2732, 0.4794, 0.1924], ["Mg", 0.6634, 0.2446, 0.6429], ["Ti", 0.1714, 0.8776, 0.0835], ["O", 0.2555, 0.4953, 0.9701], ["Ti", 0.3014, 0.7415, 0.2485], ["O", 0.4524, 0.5714, 0.5254], ["O", 0.9333, 0.9448, 0.3151], ["O", 0.1451, 0.8552, 0.2341], ["O", 0.9907, 0.5746, 0.569], ["O", 0.2362, 0.9318, 0.6599], ["O", 0.9707, 0.6626, 0.8343], ["O", 0.7604, 0.0184, 0.134], ["Ti", 0.5148, 0.7469, 0.8208], ["O", 0.6439, 0.0929, 0.5663], ["O", 0.0889, 0.1384, 0.6675], ["O", 0.0383, 0.0167, 0.4783], ["Ti", 0.9981, 0.816, 0.8975], ["Ti", 0.9151, 0.0948, 0.4036], ["Mg", 0.9771, 0.5137, 0.7354], ["O", 0.4345, 0.7879, 0.6969], ["O", 0.1877, 0.0847, 0.8772], ["O", 0.0514, 0.3888, 0.0755], ["Ti", 0.3502, 0.584, 0.6545], ["O", 0.2654, 0.7353, 0.1004], ["O", 0.8906, 0.1755, 0.5405], ["O", 0.4262, 0.2203, 0.1978], ["O", 0.6037, 0.832, 0.1049], ["Ti", 0.7516, 0.2059, 0.8728]]}, "run_times": ["r²SCAN and HSE06 on the channel's crystal in our DFT code (4 atoms): 11 s on 16 vCPUs (Intel Xeon).", "melt and quench of the insulator on the channel with PET-MAD, 10 runs (289 atoms): 907 to 1,509 s each on 16 vCPUs (AMD EPYC, Intel Xeon).", "r²SCAN relaxation of the stack in our DFT code, 10 runs (379 atoms): 307 to 1,224 s each on 16 vCPUs (AMD EPYC, Intel Xeon).", "melt, quench and vibrations of the glass with PET-MAD, on its energy's gradient, 6 runs (112 atoms): 3,389 to 3,676 s each on 4 vCPUs (AMD EPYC).", "r²SCAN relaxation of the glass in our DFT code, 6 runs (112 atoms): 156 to 773 s each on 16 vCPUs (AMD EPYC).", "levels of the glass in our DFT code, once with HSE06 and twice with dielectric-dependent PBE0, 6 runs (112 atoms): 313 to 593 s each on 16 vCPUs (AMD EPYC, Intel Xeon)."]}